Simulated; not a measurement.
{"property": "XPS core-level shifts at a defect", "host": "4H-SiC", "formula": "SiC", "space_group": "P6_3mc", "defect": "Si on a site of C next to an interstitial O", "symbol": "Si_C–O_i(0)", "charge": 0, "series": ["Core-level shifts of O in 4H-SiC", "Core-level shifts of the host's atoms around an interstitial guest next to Si on a site of C in 4H-SiC"], "method": "Every value is calculated by DFT, and not measured, in the plane-wave PAW program VASP 6.6.1. The cell has 160 sites, on a lattice from r²SCAN in our DFT code, with one mean-value k-point, a cutoff of 410 eV and the PAW files C, O and Si_GW. The start is the lowest state of this charge in an earlier search of many sites, shapes and spins, in r²SCAN and HSE06. Its relaxation is in the meta-GGA r²SCAN, as a closed shell. That state's bonds, charges and core levels are used to choose at most three atoms, within 5.5 Å of the defect. On that structure, r²SCAN, the screened hybrid HSE06 and the GGA PBEsol give each one's binding energy as the difference of two total energies (ΔSCF), without and with a whole core hole. Its electron leaves the cell, the valence electrons relax, and the atoms and the other core electrons are held. The hole has no spin, and there is no spin–orbit coupling. Such an energy holds a constant of the PAW file, so only its shift is given, from a reference in the same supercell. Our own code aligns each cell with the perfect one by its far atoms' core levels, and takes out the potential of a charged defect's images, as Kumagai and Oba's point charges (Phys. Rev. B 89, 195205) in the crystal's calculated static permittivity. Bader charges are from critic2, with the smooth valence density summed in the whole density's basins, so they can differ from all-electron ones. The warm-ups start from neutral atoms' density, which in a charged cell draws a harmless warning from VASP's mixer (BRMIX).", "definitions": "A positive shift is to a higher binding energy. It's that between two peaks of one sample, with one Fermi level, in the limit of few defects. A defect that moves the Fermi level also moves all the peaks together, which isn't counted. A charged defect's own potential is counted, with no screening by free carriers or by a nearby defect of the other sign. The initial-state part is from the Kohn–Sham core level in the ground state, and the screening part is the rest, which is negative where the electrons screen the hole better than at the reference. The final state is the one that an SCF with a closed shell reached, and there are no satellites, widths or intensities. Few atoms lie beside a dilute defect, so a shift doesn't show that its peak could be seen. A small v is a vacancy.", "lab_check": "This method missed its lab check, whose mark was a mean miss of 25%. On 36 shifts of a host's atom with one or two known bonds changed, r²SCAN's mean miss was 0.63 eV, or 56% of the measured shifts' mean size (59% in HSE06 and 52% in PBEsol). Of the 34 that were measured at 0.3 eV or more, it gave 33 the right sign and 1 almost no shift, but it gave the smaller shift of Si–H in silicon the wrong sign. All are lines of O, C, Si, Ge or As, so no metal's line was checked, and none was measured at a lone defect in a bulk crystal. They are of the same bond at a surface, at an interface or in a film, where its strain, screening and charge differ. Our shift was too large in 13 of the 14 where our defect was charged (mostly O–H), and too small in 15 of the 22 where it was neutral. On 6 shifts between two forms of a guest, mostly in heavily doped or implanted samples, r²SCAN's mean miss was 2.55 eV (89%), with every sign right. Most of that miss is from two shifts in SiO₂ between forms of opposite charge, which it made about 2.5 times too large.", "known_error": "In our tests in r²SCAN, a cell about twice as large moved 35 shifts at 16 charged defects by a mean 0.02 eV (1.5% of their mean size) and at most 0.08, and 12 shifts at 6 neutral ones by a mean 0.04 eV (6%) and at most 0.15, at a deep defect in silicon. A cutoff of 600 eV with harder PAW files for the light elements moved 20 shifts by a mean 0.01 eV (0.7%). Like atoms' core levels in the perfect cells differ by up to 0.04 eV, and mostly by under 0.01, so a shift of under 0.1 eV means little. Searching 61 defects again, with three times the random moves, found a lower state at 7 of their 183 stable charges (4%).", "notes": ["In our tests on a few gas molecules, the frozen core of this PAW file for Si made Si 2p shifts about 10% larger than all-electron ΔSCF's in PySCF with bonds to F or Cl, and about 20% with bonds to O."], "lines": [{"line": "O 1s", "atom": "O1", "which": "the defect's own O", "neighbours_in_r²SCAN": "2 Si at 1.59 to 1.61 Å", "against": "the line of O_C(+2) in the same crystal", "shift_eV": {"r²SCAN": -3.26, "HSE06": -3.29, "PBEsol": -3.0}, "agreement_between_methods": "The three methods agree on the sign. They span 0.29 eV, or 9% of their mean size.", "parts_in_r²SCAN_eV": {"initial_state": -4.06, "screening": 0.8}, "alignment_and_images_included_in_r²SCAN_eV": -0.57, "reference_sites_in_r²SCAN": [{"neighbours": "4 Si at 2.00 to 2.02 Å", "Bader_charge_e": -1.66}]}, {"line": "Si 2p", "atom": "Si2", "which": "part of the defect itself, on no site of Si's own or sharing one", "neighbours_in_r²SCAN": "1 O at 1.61 Å and 3 Si at 2.11 to 2.14 Å", "against": "the mean line of Si's sites in the perfect crystal", "shift_eV": {"r²SCAN": -2.29, "HSE06": -2.27, "PBEsol": -2.05}, "agreement_between_methods": "The three methods agree on the sign. They span 0.24 eV, or 11% of their mean size.", "parts_in_r²SCAN_eV": {"initial_state": -2.12, "screening": -0.17}, "alignment_and_images_included_in_r²SCAN_eV": 0.1, "reference_sites_in_r²SCAN": [{"share": 0.5, "neighbours": "4 C at 1.88 to 1.89 Å", "Bader_charge_e": 2.74, "shift_from_the_mean_eV": -0.02}, {"share": 0.5, "neighbours": "4 C at 1.89 to 1.90 Å", "Bader_charge_e": 2.73, "shift_from_the_mean_eV": 0.02}]}, {"line": "C 1s", "atom": "C7", "which": "of the C at and around the defect, the one with the largest initial-state shift, which is on or near a site of its own, 2.3 Å from the nearest part of the defect", "neighbours_in_r²SCAN": "4 Si at 1.80 to 1.95 Å and 1 O at 2.30 Å", "against": "the line of C on the same kind of site in the perfect crystal", "shift_eV": {"r²SCAN": -0.47, "HSE06": -0.48, "PBEsol": -0.44}, "shift_from_the_mean_line_of_all_its_sites_eV": {"r²SCAN": -0.5, "HSE06": -0.5, "PBEsol": -0.46}, "agreement_between_methods": "The three methods agree on the sign. They span 0.04 eV, or 9% of their mean size.", "parts_in_r²SCAN_eV": {"initial_state": -0.45, "screening": -0.02}, "alignment_and_images_included_in_r²SCAN_eV": 0.1, "reference_sites_in_r²SCAN": [{"is_this_atom's": true, "share": 0.5, "neighbours": "4 Si at 1.88 to 1.90 Å", "Bader_charge_e": -2.73, "shift_from_the_mean_eV": -0.03}, {"share": 0.5, "neighbours": "4 Si at 1.89 Å", "Bader_charge_e": -2.73, "shift_from_the_mean_eV": 0.03}]}], "structure_in_r²SCAN": {"shape": "One O lies between the sites, with 2 Si at 1.59 to 1.61 Å. One Si lies 0.45 Å from a 4-fold site of C, with 1 O at 1.61 Å and 3 Si at 2.11 to 2.14 Å. Those two atoms are 1.61 Å apart. The site of C that holds Si is of kind 2 of 2, which has 4 Si at 1.89 Å in the perfect crystal.", "largest_force_eV_per_Å": 0.01, "triplet_above_the_closed_shell_at_this_structure_and_k_point_eV": 2.36, "nearest_and_most_shifted_atoms": {"columns": "atom, x, y and z (Å from the defect's middle), and initial-state shift (eV; C 1s, O 1s and Si 2p) from its own site in the perfect crystal, or for one of the defect's own atoms from its reference", "rows": ["O1 0.598 -0.073 0.536 -4.06", "Si2 -0.598 0.073 -0.536 -2.12", "Si3 1.709 -1.204 0.506 -0.06", "Si4 -0.214 -0.147 -2.600 -0.49", "Si5 -2.086 -1.168 0.348 -0.69", "Si6 -0.353 2.012 0.337 -0.63", "C7 1.469 -1.147 2.372 -0.45", "Si8 -0.168 -0.149 2.705 +0.33", "C9 2.981 -0.161 -0.353 -0.14", "C10 -0.262 1.705 2.207 -0.06", "C11 -1.835 0.787 -2.929 +0.20", "Si12 2.819 1.618 0.301 +0.11", "C13 -3.467 -0.113 -0.368 +0.02", "C14 1.308 2.582 -0.347 +0.06", "C15 1.297 -2.780 -0.344 +0.23", "C16 -1.920 2.717 -0.368 -0.25", "Si17 1.340 -2.870 2.894 -0.26"]}, "references": {"O_C(+2)": "One O lies on a 4-fold site of C, with 4 Si at 2.00 to 2.02 Å. The site of C that holds O is of kind 1 of 2, which has 4 Si at 1.88 to 1.90 Å in the perfect crystal."}, "primitive_cell_Å": ["3.0779 0.0000 0.0000", "-1.5390 2.6655 0.0000", "0.0000 0.0000 10.0772"], "supercell_matrix": [[0, 4, 0], [2, -1, -1], [-5, -2, 0]], "nearest_image_Å": 12.3}, "run_times": ["r²SCAN relaxation in VASP, with core levels and a triplet's single point, 2 runs (160 to 161 atoms): 556 to 726 s each on 16 vCPUs (AMD EPYC, Intel Xeon).", "r²SCAN relaxation of the perfect cell in VASP, with core levels and Bader charges (160 atoms): 369 s on 16 vCPUs (AMD EPYC).", "r²SCAN single point in VASP, and its Bader charges in critic2, 3 runs (160 to 161 atoms): 228 to 310 s each on 16 vCPUs (AMD EPYC).", "r²SCAN single points without a core hole and with each, in VASP, from a semilocal warm-up, 4 runs (160 to 161 atoms): 379 to 864 s each on 16 vCPUs (AMD EPYC).", "HSE06 single point without a core hole, in VASP, from a semilocal warm-up, 3 runs (160 to 161 atoms): 597 to 713 s each on 16 vCPUs (AMD EPYC).", "HSE06 single point with a core hole, in VASP, from a semilocal warm-up, 8 runs (160 to 161 atoms): 397 to 757 s each on 16 vCPUs (AMD EPYC).", "PBEsol single points without a core hole and with each, in VASP, from a semilocal warm-up, 4 runs (160 to 161 atoms): 113 to 412 s each on 16 vCPUs (AMD EPYC).", "PBEsol single point without a core hole, in VASP, from a semilocal warm-up (160 atoms): 72 s on 16 vCPUs (AMD EPYC)."]}